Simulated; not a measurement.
{"formula": "ScIn2CrO6", "space_group": "R3", "property": "piezoelectric response", "method": {"name": "r²SCAN+U (U = 1 eV on Cr), from the Berry phases and stresses of strained cells, the Born charges and the vibrations at Γ, at 0 K, with those charges from Berry phases, and with the electronic permittivity in HSE06, in its magnetic order and averaged over that order's domains", "program": "dft", "known_error": "In our tests of r²SCAN on three crystals like wurtzite, d₃₃ was 2 to 20% from the measured one, and a soft crystal's coefficients, or those whose electrons' and atoms' parts largely cancel, can be much further off; none of those tests was on a magnet."}, "notes": ["Perturbation theory here doesn't take r²SCAN with spin, so the electronic permittivity, on which k² and g rest in part, is HSE06's. In our tests HSE06's electronic permittivity was 5% below the measured one in MnO, and 7 to 25% below PBEsol+U's in four oxides.", "The coefficients are the independent ones of one structural domain, in Voigt's notation, with x along a and y in the plane of a and b. e is for a held strain, and d for a free crystal. Both change sign in the inverted crystal.", "The remaining notes are on the crystal's structure and ground state.", "In our tests on oxides, the gap in r²SCAN with a U missed measured ones by 0.5 eV on average, and was about as often too wide as too narrow.", "r²SCAN+U can choose the wrong magnetic order, or give one to a crystal that really has none."], "values": {"largest_longitudinal_e_C_per_m2": 1.09, "largest_longitudinal_d_pC_per_N": 5.8, "largest_shear_d_pC_per_N": 5.7, "size_of_hydrostatic_d_pC_per_N": 3.0, "largest_longitudinal_g_mV_m_per_N": 39.9, "largest_thickness_coupling_k2_percent": 3.3, "largest_shear_thickness_coupling_k2_percent": 2.0, "largest_clamped_film_e31f_C_per_m2": 0.51, "largest_harvesting_figure_GPa": 1.8, "e_C_per_m2": {"e11": 0.05, "e14": 0.08, "e15": -0.08, "e22": 0.05, "e31": -0.05, "e33": -1.09}, "d_pC_per_N": {"d11": 0.3, "d14": 0.9, "d15": -0.9, "d22": 0.3, "d31": 1.4, "d33": -5.8}, "elastic_constants_GPa": {"C11": 326, "C12": 160, "C13": 127, "C33": 248, "C44": 89.8, "C14": 3.2, "C15": -1.0}}, "structure": {"cell": {"a": 5.332, "c": 14.174}, "sites": [["Sc", "3a", 0, 0, 0], ["In", "3a", 0, 0, 0.2127], ["In", "3a", 0, 0, 0.7185], ["Cr", "3a", 0, 0, 0.5075], ["O", "9b", 0.0116, 0.6329, 0.7696], ["O", "9b", 0.0216, 0.3021, 0.5993]], "relaxed_in": "r²SCAN+U (U = 1 eV on Cr)", "starting_structure": "a calculated one from the Alexandria database"}, "ground_state": {"method": "r²SCAN+U", "program": "dft", "energy_above_hull_meV_per_atom": 54, "magnetic_order": "antiferromagnetic"}, "notes_on_the_results": {"notes": ["The longitudinal e is largest in size along c, at −1.09 C/m². Of that, −0.01 comes from the electrons with the atoms held, and −1.08 from the atoms' shifts, to which the vibration at 198 cm⁻¹ (44% In, 26% O, 20% Cr and 10% Sc, by kinetic energy) gives −1.13.", "A plate's most nearly longitudinal thickness vibration has a coupling k² of up to 3.3%, with the plate's normal along c. Along it, the static permittivity with the cell held is 15.8, and the stiffness against stretching is 248 GPa. A shear thickness vibration's k² is up to 2.0%, with the normal along (x, y, z) = (−0.07, 0.59, 0.81). Its motion is along (x, y, z) = (−0.07, 0.75, −0.66), with an e of 0.45 C/m² in size and a stiffness at zero field of 78.3 GPa. The static permittivity along that normal is 14.8.", "In a film that its substrate holds in the plane, the transverse coefficient e₃₁,f, which is the charge on its faces for a stretch in the plane, is up to 0.51 C/m² in size, with the film's normal along (x, y, z) = (−0.04, 0.00, 1.00). With that normal, e₃₁,f is +0.51 C/m² for a stretch along (x, y, z) = (0.35, 0.94, 0.02), against +0.50 for one across that. Of the +0.51, −0.01 comes from the electrons with the atoms held, and +0.52 from the atoms' shifts, to which the vibration at 198 cm⁻¹ (44% In, 26% O, 20% Cr and 10% Sc, by kinetic energy) gives +0.68. The harvesting figure e₃₁,f²/ε is up to 1.8 GPa, with the normal along (x, y, z) = (−0.04, 0.00, 1.00), where the film's relative permittivity is 16.3.", "In size, the largest longitudinal d is 5.8 pC/N, along c. The largest voltage coefficient g of a plate with electrodes on its faces, which is d over the free crystal's permittivity, both along its normal, is 39.9 mV m/N, along c. The largest shear coefficient of any cut is 5.7 pC/N in size, with the field along (x, y, z) = (−0.43, −0.43, 0.79), and the shear in a plane that contains the field. The hydrostatic coefficient, which is the polarisation that an equal pressure on all sides gives, is 3.0 pC/N in size. For a field along the polar axis, in whichever sense gives the larger result, the least of the three principal strain coefficients is −1.4 pC/N.", "For comparison, the crystal was relaxed again and calculated wholly in PBEsol, with a U of 2.8 eV on Cr. Its volume there is 0.6% smaller. Its gap on the k-mesh is then 1.95 eV. That gives a largest longitudinal e of 1.14 C/m² and d of 6.6 pC/N. That relaxation, and any run in PBEsol with phonons or Berry phases, count in this record's times, but not in its values."]}, "run_times": {"this_property": ["r²SCAN+U finite-difference Γ-point phonons with their ground state (20 atoms, 64 k-points, spin-polarised): 20 min on 16 vCPUs (Intel Xeon).", "r²SCAN+U single point with Berry-phase polarisation, 74 runs (20 atoms, spin-polarised): from 13 s (100 k-points) to 91 s (120 k-points) on 16 vCPUs, summing to 61 min.", "HSE06 single point (20 atoms, 24 k-points, spin-polarised): 73 s on 16 vCPUs (Intel Xeon).", "HSE06 DFPT permittivity and Born charges with their ground state (20 atoms, 24 k-points, further k-points of its own for the field's response, spin-polarised): 14 min on 32 vCPUs (Intel Xeon).", "PBEsol+U single point (20 atoms, 36 k-points, spin-polarised): 20 s on 4 vCPUs (AMD EPYC).", "PBEsol+U single point (20 atoms, 168 k-points, spin-polarised): 37 s on 16 vCPUs (AMD EPYC).", "PBEsol+U relaxation (20 atoms, 36 k-points, spin-polarised, 5 steps): 12 s on 16 vCPUs (Intel Xeon).", "PBEsol+U single point with band energies, 2 runs (20 atoms, 168 k-points, spin-polarised): 31 s (bands at 36 k-points) and 44 s (bands at 155 k-points) on 16 vCPUs (AMD EPYC).", "PBEsol+U DFPT Γ-point phonons, permittivity and Born charges with their ground state (20 atoms, 64 k-points, further k-points of its own for the field's response, spin-polarised): 88 s on 16 vCPUs (AMD EPYC).", "PBEsol+U single point with Berry-phase polarisation, 13 runs (20 atoms, 100 k-points, spin-polarised): 9 to 48 s each on 16 vCPUs, summing to 5.1 min.", "Together these used 32 vCPU-hours."]}}